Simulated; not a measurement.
{"formula": "C40H24S2", "space_group": "P-1", "property": "band gap", "method": {"name": "HSE06, without phonons or spin–orbit coupling, but for the values that name the coupling", "program": "dft", "known_error": ""}, "notes": ["Coordinates of k are in the reciprocal axes of the conventional cell."], "values": {"band_gap_eV": 1.26, "gap_type": "direct", "valence_top_at": "zone-boundary point k = (0, 0, 0.5)", "conduction_bottom_at": "zone-boundary point k = (0, 0, 0.5)", "least_direct_gap_eV": 1.26, "band_gap_with_spin_orbit_eV": 1.26}, "measured": ["Measured on C40H24S2 (P-1): optical gap 1.81 eV (film, UV-vis absorption onset)."], "structure": {"cell": {"a": 7.283, "b": 8.545, "c": 11.755, "alpha": 71.64, "beta": 76.07, "gamma": 75.32}, "sites": [["C", "2i", 0.0239, 0.0229, 0.3015], ["C", "2i", 0.0288, 0.8994, 0.1512], ["C", "2i", 0.0571, 0.9698, 0.7981], ["C", "2i", 0.1711, 0.4204, 0.1469], ["C", "2i", 0.1723, 0.8874, 0.3262], ["C", "2i", 0.213, 0.5428, 0.5247], ["C", "2i", 0.2327, 0.3353, 0.2571], ["C", "2i", 0.2309, 0.4048, 0.6257], ["C", "2i", 0.2504, 0.3612, 0.0448], ["C", "2i", 0.2851, 0.8393, 0.4221], ["C", "2i", 0.2908, 0.6803, 0.5147], ["C", "2i", 0.32, 0.4083, 0.7171], ["C", "2i", 0.3732, 0.1889, 0.267], ["C", "2i", 0.3905, 0.2148, 0.0539], ["C", "2i", 0.3901, 0.9344, 0.4502], ["C", "2i", 0.388, 0.6819, 0.6054], ["C", "2i", 0.3972, 0.5463, 0.7087], ["C", "2i", 0.4357, 0.0962, 0.3853], ["C", "2i", 0.4509, 0.129, 0.1644], ["C", "2i", 0.4574, 0.8404, 0.5642], ["H", "2i", -0.004, 0.8732, 0.0749], ["H", "2i", 0.0246, 0.8867, 0.6455], ["H", "2i", 0.0599, 0.5328, 0.1417], ["H", "2i", 0.1411, 0.5434, 0.4539], ["H", "2i", 0.1743, 0.8714, 0.8307], ["H", "2i", 0.1692, 0.3811, 0.3367], ["H", "2i", 0.1761, 0.2944, 0.6335], ["H", "2i", 0.2031, 0.429, 0.9587], ["H", "2i", 0.3306, 0.3007, 0.7962], ["H", "2i", 0.4543, 0.1673, 0.975], ["H", "2i", 0.4419, 0.9864, 0.8278], ["H", "2i", 0.4651, 0.5448, 0.7815], ["S", "2i", 0.2083, 0.7677, 0.2253]], "relaxed_in": "r²SCAN+rVV10", "starting_structure": "a measured one from the Crystallography Open Database"}, "ground_state": {"method": "r²SCAN+rVV10", "program": "dft", "energy_above_hull_meV_per_atom": 191, "band_gap_eV": 0.91, "magnetic_order": "none"}, "notes_on_the_results": {"notes": ["Spin–orbit coupling doesn't change the gap in r²SCAN on this structure, and so is taken not to change HSE06's.", "The remaining notes are on the crystal's structure and ground state.", "Its volume ends 5% smaller than in the measured structure from which it began. The calculation leaves out thermal and zero-point expansion."]}, "run_times": {"this_property": ["HSE06 single point with band energies (66 atoms, 18 k-points, bands at 7 k-points): 48 s on 32 vCPUs (Intel Xeon).", "r²SCAN single point, 2 runs (66 atoms): 19 s (18 k-points) and 36 s (60 k-points) on 16 vCPUs (Intel Xeon).", "r²SCAN single point with band energies, 2 runs (66 atoms, 48 k-points): 42 s (bands at 129 k-points) and 57 s (bands at 31 k-points) on 16 vCPUs (Intel Xeon).", "r²SCAN+SOC single point with band energies (66 atoms, 24 k-points, with a search for the band edges over many further k-points): 40 s on 16 vCPUs (Intel Xeon).", "Together these used 77 vCPU-minutes.", "Of these, the runs added for a study of the band edges with spin–orbit coupling (methods run: r²SCAN, r²SCAN+SOC) used 52 vCPU-minutes.", "A calculation may also rest on runs that weren't added for it."]}}